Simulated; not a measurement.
{"formula": "Mg3Al2Si3O12", "space_group": "Ia-3d", "property": "the electronic and static permittivities, Born charges and optical vibrations at Γ", "method": {"name": "the dielectric response, starting from the crystal as relaxed in PBE+D3", "program": "our DFT code", "run_in": "PBE+D3", "as_run": ["Our DFT code calculated the response to a field and the vibrations at Γ by perturbation theory in PBE+D3, for the relaxed crystal."], "by_quantity": ["birefringence: PBE+D3, of the electrons alone, at long wavelengths; in size", "refractive index: PBE+D3, of the electrons alone, at long wavelengths"], "in_general": "Perturbation theory gives the electronic permittivity and, except in most magnets, the Born charges. Where it can't take the ground state's functional, another stands in. Harmonic vibrations give the ions' part. Against measurements, r²SCAN's electronic permittivity was typically 5% off (HSE06's 2%), at worst 31% high or 66% low, and the top frequency 3%. Across 120 crystals, r²SCAN's static permittivity was typically 4% off below 20, and 21% above. Our DFT code gives the electrons' response and force constants. A repeat uses VASP. Our own scripts take slopes where runs give only forces or Berry phases, impose symmetry and sum rules, find the modes, and apply Gonze and Lee's formulas."}, "notes": ["Our DFT code calculated the response to a field and the vibrations at Γ by perturbation theory in PBE+D3, for the relaxed crystal."], "structure": {"cell": {"a": 11.481}, "sites": [["Mg", "24c", 0.125, 0, 0.25], ["Al", "16a", 0, 0, 0], ["Si", "24d", 0.375, 0, 0.25], ["O", "96h", 0.0326, 0.5514, 0.3467]], "relaxed_in": "PBE+D3", "starting_structure": "a measured one from the Crystallography Open Database"}, "values": {"electronic_permittivity": 3.1, "static_permittivity": 13.0, "refractive_index": 1.759, "birefringence": 0, "lowest_optical_vibration_at_Γ_in_cm⁻¹": 128, "highest_vibration_at_Γ_without_the_longitudinal_shift_in_cm⁻¹": 1037, "highest_vibration_at_Γ_with_the_longitudinal_shift_in_cm⁻¹": 1037}, "notes_on_the_results": {"notes": ["Electronic permittivity ε∞, with the ions held: 3.10. Well below the gap and above the vibrations, the mean gives a refractive index of 1.759.", "Born charges in e, as means over directions: Mg +2.28 (principal values +1.98, +2.42 and +2.43), Al +3.12 (principal values +2.73, +3.32 and +3.32), Si +3.06, O −1.85 (principal values −2.41, −1.60 and −1.55).", "Static permittivity, with the ions free and the cell held: 13.0. Of the 9.95 that the ions add to the mean, 2.85 comes from the vibration at 131 cm⁻¹ (kinetic energy 55% Mg, 24% O and 13% Al), 2.11 from that at 190 cm⁻¹ (79% Mg and 12% O) and 1.40 from that at 329 cm⁻¹ (42% Mg, 41% O and 12% Si). The polar vibrations' mean frequency, weighted by what each adds and taken over inverse squares, is 193 cm⁻¹.", "Optical vibrations at Γ, without the longitudinal shift, run from 128 to 1037 cm⁻¹, and number 237. The lowest one's kinetic energy is 78% Mg and 19% O, and the highest one's 62% O and 37% Si. With the field that a long polar wave brings, the polar vibrations reach 1026 cm⁻¹ at most, so the highest frequency is still the 1037 of one that isn't polar."]}, "run_times": {"this_calculation": ["Our DFT code, PBE+D3 DFPT Γ-point phonons, permittivity and Born charges with their ground state (80 atoms, 3×3×3 k-mesh): 29 min on 16 vCPUs (Intel Xeon)."]}}